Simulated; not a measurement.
{"step": "CH3CH2CH2CH2* → CH3CH2CHCH2* + H*", "face": "Rh(100)", "about": "Part of a network of reactions for the thermal atomic layer deposition of Rh on itself. The slab was cut from the crystal at rev-vdW-DF2's lattice (a = 3.811 Å), and is 7.6 Å thick, with its lowest 60% of atoms held. In rev-vdW-DF2 its surface energy is 14% above that of the lowest face that was tried, (111). In rev-vdW-DF2's tests of this slab with Cl, CO and an adatom, a finer k-mesh than the energies' moved an energy of adsorption by up to 0.01 eV (0.6%), a wider cell (where the site was the same) by 0.007 eV (0.4%), and more held layers by 0.02 eV (1.1%), where the percentages are of those energies' mean size.", "method": "Plane-wave PAW DFT in our DFT code. rev-vdW-DF2 made the structures and vibrations, from starts that learned potentials proposed, and r²SCAN+rVV10, optB88-vdW and RPBE are single points on those structures. optB88-vdW is close kin to rev-vdW-DF2, so their agreement shows little, and RPBE has no dispersion, so it binds large fragments too weakly. A star marks what is adsorbed. Each fragment is alone in its cell on a clean face, where a film that grows is crowded and rough. Energies are electronic, with no zero-point energy unless they say so. The slab is Rh80, with its lowest 48 atoms held, in a cell of 1.16 nm² by 25 Å, with a dipole correction. Its k-mesh is 2×2 shifted for structures and 3×3 for energies, which are extrapolated from a Gaussian smearing of 0.2 eV. Each energy had a search for lower electronic states. rev-vdW-DF2's also tested for a magnet, and the other methods have spin only where it found one. Wavenumbers are with the slab held still, so by the reduced mass the stretch of a bond to one of its atoms is too low, by up to about half where that atom is much the lighter. Reactants and products are each at their lowest found, and apart, from runs that aren't among those timed here. Atoms count as bonded within 1.22 times the sum of their covalent radii plus 0.1 Å, and hollows of different stacking aren't told apart.", "search": "The learned potential PET-MAD began 18 scans and 40 guesses with the bonds half made, and refined the lowest, which it also tried at 24 other places. Another learned potential climbed from 32 copies of the lowest tops. DFT tried 4 of the lowest paths, and a lower one may exist. Moves between sites and conformers are taken to be faster than the step. One calculator jumped between all these structures, which is the likely cause of any warning on its trajectory's energy.", "known_errors": ["Against 15 barriers of small molecules on Ru, Rh, Ir and NiAl, derived from measurements (three are those of functionals that match molecular beams, one of them RPBE), the mean absolute error was 0.41 eV (46% of the mean size) in rev-vdW-DF2, 0.50 (55%) in r²SCAN+rVV10, 0.35 (39%) in optB88-vdW and 0.16 (18%) in RPBE. On average rev-vdW-DF2 put the 7 from the gas 0.56 eV (77%) too low, the 5 splittings on the surface 0.29 eV (31%) too low and the 3 recombinations 0.28 eV (22%) too high. In rev-vdW-DF2, 29 differences between them of over 0.2 eV (0.87 on average) were 58% off, and 86% had the right sign. So rev-vdW-DF2 missed our pass mark (0.2 eV and 25%, with differences under 50% off and 85% right in sign). RPBE met it. Trends between faces are barely tested. No measured case had a halogen, a precursor or a large ligand, or was on Mo or a silicide.", "A random 162 steps were searched again on PET-MAD alone, about three times as hard and from another seed. In rev-vdW-DF2 its top was over 0.1 eV lower (about 14% of a typical barrier) in 24, and that much higher in 11. Only 10 of the lower ones were converged saddles that lead to the products, and those were at most 0.5 eV lower.", "As a test of the program alone, VASP made r²SCAN+rVV10 single points on the same structures for 1099 steps of smaller fragments without spin. Its barriers differed from our DFT code's by a mean 0.004 eV (0.6% of their mean size), and by at most 0.03."], "outcome": "The top is a saddle that was converged on DFT's forces, with a negative curvature along its mode. DFT relaxations from its two sides gave the structures before and after it. Those could stop at 0.05 eV/Å, so either may be a shelf and no true minimum.", "top_above_the_reactants_eV": {"rev-vdW-DF2": 0.15, "r²SCAN+rVV10": 0.1, "optB88-vdW": 0.23, "RPBE": 0.26, "range": "0.16 eV, 86% of their mean size (0.13 eV without RPBE)"}, "reaction_energy_eV": {"rev-vdW-DF2": -0.46, "r²SCAN+rVV10": -0.55, "optB88-vdW": -0.4, "RPBE": -0.24, "range": "0.31 eV, 75% of their mean size (0.15 eV without RPBE)", "signs": "agree"}, "rates": {"about": "By transition-state theory, at kT/h over the highest in free energy of the top and the two sides, with no tunnelling, diffusion or count of equivalent paths. Where two fragments meet, a constant is per site, and is to be multiplied by both coverages. The adsorbate's atoms vibrate harmonically on a rigid slab, with imaginary modes and those under 50 cm⁻¹ raised to that, which understates the entropy of what is loosely bound.", "°C": [200, 300, 400], "forward": {"rev-vdW-DF2_zero_point_change_to_the_top_eV": -0.1, "rev-vdW-DF2_prefactor_over_the_top_at_300_°C_per_s": "3.9e+12", "log10_rate_constant_per_s": {"rev-vdW-DF2": [11.9, 12.1, 12.2], "r²SCAN+rVV10": [12.5, 12.6, 12.6], "optB88-vdW": [11.1, 11.4, 11.6], "RPBE": [10.8, 11.2, 11.4], "range": [1.7, 1.4, 1.2], "range_without_RPBE": [1.4, 1.2, 1.0]}}, "backward": {"rev-vdW-DF2_zero_point_change_to_the_top_eV": 0.05, "rev-vdW-DF2_prefactor_over_the_top_at_300_°C_per_s": "8.5e+12", "log10_rate_constant_per_s": {"rev-vdW-DF2": [5.8, 7.1, 7.9], "r²SCAN+rVV10": [5.4, 6.8, 7.7], "optB88-vdW": [5.7, 7.0, 7.9], "RPBE": [7.1, 8.1, 8.9], "range": [1.7, 1.3, 1.2], "range_without_RPBE": [0.4, 0.3, 0.2]}}}, "in_rev-vdW-DF2": {"apart": {"CH3CH2CH2CH2*": "C to 1 Rh", "CH3CH2CHCH2*": "C to 1 Rh (×2)", "H*": "H to 2 Rh"}, "along_the_path": {"before": {"eV_against_the_top_on_the_structures_mesh": 0.0, "parting_C4–H6_Å": 1.28, "bonded": "C to 1 Rh (×2); H to 1 Rh"}, "top": {"eV_against_the_top_on_the_structures_mesh": 0.0, "parting_C4–H6_Å": 1.37, "bonded": "C to 1 Rh (×2); H to 1 Rh"}, "after": {"eV_against_the_top_on_the_structures_mesh": -0.61, "parting_C4–H6_Å": 3.69, "bonded": "C to 1 Rh (×2); H to 2 Rh"}}, "at_the_top": {"bonds_to_the_slab_Å": {"C1–Rh(s)": [2.16], "C4–Rh(s)": [2.27], "H6–Rh(s)": [1.74]}, "own_bonds_Å": {"C1–C4": 1.47, "C4–H6": 1.37, "C4–C7": 1.52, "C7–C10": 1.52}, "bader_charge_e": -0.04, "bader_charges_e": {"C1": -0.16, "C4": -0.05, "C7": 0.06, "C10": 0.01}, "work_function_eV": {"clean": 5.37, "with_it": 4.59}, "d_band_centre_of_the_bonded_atoms_when_clean_eV": -1.69, "largest_move_of_a_slab_atom_Å": 0.2, "wavenumbers_cm-1": "329i 40 63 76 112 156 232 279 354 434 527 609 689 770 832 954 976 1017 1043 1115 1129 1175 1233 1269 1326 1355 1393 1395 1418 1431 1579 2826 2827 2926 2929 2968 2973 3018 3038", "structure_Å": "C1 0.00 0.00 2.05; H2 1.00 0.38 2.29; H3 -0.81 0.72 2.26; C4 -0.28 -1.38 2.45; H5 0.57 -1.87 2.95; H6 -0.28 -2.31 1.44; C7 -1.62 -1.67 3.11; H8 -1.62 -1.13 4.08; H9 -2.43 -1.22 2.50; C10 -1.90 -3.15 3.35; H11 -1.10 -3.63 3.94; H12 -1.99 -3.70 2.39; H13 -2.85 -3.29 3.89; Rh(s) -0.12 -1.11 0.20"}}, "run_times": ["a search for a fragment's poses with the learned potential PET-MAD (93 atoms): 632 s on 16 vCPUs (Intel Xeon).", "a search for a step's saddles with the learned potential PET-MAD (93 atoms): 1,785 s on 16 vCPUs (AMD EPYC).", "rev-vdW-DF2 search for a saddle and its ends in our DFT code, with the learned potential PET-MAD choosing the steps, 2 runs (93 atoms): 641 to 2,031 s each on 16 vCPUs (AMD EPYC, Intel Xeon).", "rev-vdW-DF2 relaxation of a slab in our DFT code (80 atoms): 67 s on 16 vCPUs (Intel Xeon).", "rev-vdW-DF2 single point on a slab in our DFT code, with a search for lower electronic states, 3 runs (80 to 93 atoms): 36 to 801 s each on 16 vCPUs (AMD EPYC, Intel Xeon).", "r²SCAN+rVV10 single point on a slab in our DFT code, with a search for lower electronic states, 2 runs (80 to 93 atoms): 157 to 248 s each on 16 vCPUs (AMD EPYC).", "optB88-vdW single point on a slab in our DFT code, with a search for lower electronic states, 2 runs (80 to 93 atoms): 60 to 129 s each on 16 vCPUs (AMD EPYC, Intel Xeon).", "RPBE single point on a slab in our DFT code, with a search for lower electronic states, 2 runs (80 to 93 atoms): 60 to 153 s each on 16 vCPUs (AMD EPYC, Intel Xeon).", "searches for saddles and their ends with a learned potential, and not DFT (93 atoms): 20 s on one shared H100.", "rev-vdW-DF2 force constants of an adsorbate by finite differences in our DFT code, 3 runs (93 atoms): 491 to 848 s each on 16 vCPUs (AMD EPYC, Intel Xeon)."]}